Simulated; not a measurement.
{"formula": "Zr2Mn2Si2C", "space_group": "C2/m", "property": "Bader charges", "method": {"name": "r²SCAN, with Bader's analysis of the density", "program": "our DFT code", "known_error": "In our tests on over 100 crystals, our DFT code's and VASP's mean charges of an element differed by 0.01 e in the median, and by about 0.3 e at most, in perchlorates, where our DFT code's match a calculation with all the electrons."}, "notes": ["A Bader charge is not an oxidation state: in a salt it's usually smaller, and in an alloy it also counts how the atoms share the space.", "Our own script averages the atoms' charges, and gives any maximum of the density on a bond between two like atoms of a non-metal or metalloid to those atoms.", "Electrons between the atoms, as in an electride, count as an atom's unless the density has a maximum there.", "The remaining notes are on the crystal's structure and ground state.", "r²SCAN can give a metal moments that are too large, or that the real one lacks, and can choose the wrong order."], "values": {"mean_charges_e": {"Zr": 1.68, "Mn": 0.2, "Si": -1.02, "C": -1.7}, "mean_basin_volumes_Å3": {"Zr": 13.6, "Mn": 11.8, "Si": 18.0, "C": 12.2}}, "structure": {"cell": {"a": 10.228, "b": 3.633, "c": 6.529, "beta": 125.47}, "sites": [["Zr", "4i", 0.435, 0, 0.7099], ["Mn", "4i", 0.2068, 0, 0.0924], ["Si", "4i", 0.1417, 0, 0.672], ["C", "2a", 0, 0, 0]], "relaxed_in": "r²SCAN", "starting_structure": "a calculated one from the Alexandria database"}, "ground_state": {"method": "r²SCAN", "program": "our DFT code", "energy_above_hull_meV_per_atom": 65, "magnetic_order": "antiferromagnetic"}, "run_times": {"this_property": ["Our DFT code, r²SCAN single point with Bader charges (14 atoms, 576 k-points, spin-polarised): 67 s on 16 vCPUs (AMD EPYC)."]}}